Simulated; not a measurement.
{"formula": "CaC2O4", "space_group": "Pmna", "property": "doping limits", "method": {"name": "r²SCAN supercells of the charged native defects, at one k-point, corrected for their size, and set against HSE06's band edges", "program": "VASP 6.6.1, with our DFT code for the band edges and the permittivity, and pydefect 0.10.1 for the correction", "known_error": "Where two crystals' limits differed by 0.75 eV or more, the one with the lower value had reached the higher measured carrier density in 26 of 26 p-type pairs, mostly against three oxides, and 36 of 47 n-type ones, and in wide gaps the limits can be too hopeful by 0.7 eV or more."}, "notes": ["A limit is the Fermi level at which the first of these native defects costs nothing, and says nothing of whether a dopant dissolves or is shallow.", "The remaining notes are on the crystal's structure and ground state.", "The gap in r²SCAN is typically 20 to 30% too narrow, by our tests."], "caution": "Some of these results are doubtful; see the notes after them.", "structure": {"cell": {"a": 7.375, "b": 6.198, "c": 9.56}, "sites": [["Ca", "4h", 0, 0.0911, 0.1797], ["C", "4e", 0.3943, 0, 0], ["C", "4h", 0, 0.4335, 0.9307], ["O", "4h", 0, 0.2311, 0.9459], ["O", "4h", 0, 0.4667, 0.182], ["O", "8i", 0.1815, 0.0502, 0.3872]], "relaxed_in": "r²SCAN", "starting_structure": "a calculated one from the Materials Project"}, "values": {"host_band_gap_eV": 4.93, "p_type_limit_above_valence_band_eV": null, "n_type_limit_below_conduction_band_eV": 0.33, "growth_for_these_limits": "the only one that competing phases leave", "are_only_lower_bounds": true}, "ground_state": {"method": "r²SCAN", "program": "our DFT code", "energy_above_hull_meV_per_atom": 70, "magnetic_order": "none"}, "notes_on_the_results": {"notes": ["The limits are from vacancies of Ca, C and O; the vacancy of a whole C₂O₄ group; interstitial Ca, C and O; the antisites Ca on C, Ca on O, C on Ca, C on O, O on Ca and O on C. Of the sites of C and O, only three each were calculated. Net charges are in brackets, with any spin. The elements' usual charges are no guide here, so each is taken with its electrons paired at growing charges of both signs, up to one that is too great for it, and beyond 4 only as far as its ions' full charges lead. One that involves only Ca keeps its usual charge, though. Unpaired electrons are tried where one of those states has a level for them. A listed state needn't be the defect's stable one anywhere in the gap, and at a high charge may include carriers that the host traps beside it. A defect that rebuilds its bonds in a way that wasn't calculated may cost less, which would make a limit too hopeful. No group was calculated as an interstitial. The supercell has 56 atoms, and its images lie 9.6 Å apart. There, at one mean-value k-point, away from Γ, VASP relaxed 239 defect structures with PBEsol, and then, with r²SCAN, each defect's best at each charge that it held. A relaxation stops, often at its first step in the second functional, once it is predicted to gain under 4 meV more in the first or 8 meV in the second, and that gain is counted. One that runs out of steps may have up to 50 meV left. The size correction (after Kumagai and Oba) uses a static permittivity of 4.1 to 4.5 by axis.", "Aligned by the mean electrostatic potential, HSE06's valence-band top lies 0.84 eV below r²SCAN's, and its conduction-band bottom 0.51 eV above r²SCAN's, whose gap is 3.57 eV with the supercell's settings. The chemical potentials are bounded by the crystal's competing phases, calculated in our DFT code with r²SCAN at 0 K, and by O₂ at 1000 K and 1 bar, with free energies from CODATA and the NIST-JANAF tables. Any lower form of its own formula is ignored. These energies put the crystal 70 meV per atom above its competing phases of other formulas, so it is taken as level with them, which narrows the chemical potentials' range or fixes them. No growth is in equilibrium with so unstable a crystal. Its own atoms' chemical potentials are on average 0.07 eV higher than those that are used, and one element's may be many times that, which could shift a limit either way.", "p-type limit: not settled, since the whole cell rearranged around one form of the O vacancy (4+), one form of the C₂O₄ vacancy (4+), interstitial C (4+), interstitial O (4+) and C on O (6+), which might pin first. The structures that did settle put it at 0.78 eV or more, counted from the valence-band top into the gap. With the Fermi level at that value, the C₂O₄ vacancy (2+) costs nothing. This is with chemical potentials, counted from the elements at 0 K, of −6.03 eV for Ca, 0.00 eV for C and −2.05 eV for O, in equilibrium with elemental C, solid CO₂ from the Materials Project and solid CaCO₃ from the Materials Project.", "In that growth, with the Fermi level at the valence-band top, the formation energies, in the order in which the donors would pin it, are −1.56 eV for the C₂O₄ vacancy (2+), −1.51 eV for interstitial Ca (2+), −2.57 eV for the O vacancy (4+), −0.76 eV for the O vacancy (2+), −0.52 eV for the C₂O₄ vacancy (4+), 0.48 eV for Ca on O (4+), 0.61 eV for the C vacancy (4+), 1.56 eV for Ca on O (3+, spin 1/2), 1.12 eV for Ca on C (2+), 2.69 eV for C on O (4+), 1.45 eV for Ca on O (2+), 0.79 eV for the O vacancy (+, spin 1/2), 1.30 eV for interstitial Ca (+, spin 1/2), 4.24 eV for O on C (3+, spin 1/2), 3.02 eV for C on O (2+), 6.07 eV for O on C (4+), 3.11 eV for the C vacancy (2+), 4.03 eV for C on Ca (2+), 2.18 eV for the C₂O₄ vacancy (+, spin 1/2), 2.49 eV for the C vacancy (+, spin 1/2), 5.14 eV for O on C (2+), 3.74 eV for Ca on O (+, spin 1/2), 4.26 eV for C on Ca (+, spin 1/2), 4.56 eV for C on O (+, spin 1/2) and 4.96 eV for O on C (+, spin 1/2). Where a defect costs more at a greater charge, by these energies it never takes that charge with the Fermi level in the gap. For a lower form of the C vacancy (4+), the C vacancy (3+), interstitial C (2+), interstitial C (+), interstitial O (2+), Ca on C (4+), a lower form of C on Ca (2+), C on Ca (4+), a lower form of C on O (4+), C on O (3+), O on Ca (2+), O on Ca (4+) and a lower form of O on C (4+) there is only a rough estimate from PBEsol, by which each would pin the Fermi level later. Around the C₂O₄ vacancy (2+), its 2 nearest Ca (at first 3.06 Å away) move about 0.2 Å outwards, counted from where the group's middle was.", "n-type limit: 0.33 eV, counted from the conduction-band bottom into the gap. With the Fermi level there, the Ca vacancy (2−) costs nothing. This is in the same growth.", "In that growth, with the Fermi level at the conduction-band bottom, the formation energies, in the order in which the acceptors would pin it, are −0.66 eV for the Ca vacancy (2−), 0.80 eV for interstitial O (2−), 3.99 eV for C on O (4−, spin 1), 5.87 eV for O on C (5−, spin 3/2), 2.55 eV for interstitial C (2−), 2.72 eV for O on Ca (2−), 1.43 eV for interstitial O (−, spin 1/2), 1.44 eV for the Ca vacancy (−, spin 1/2), 4.46 eV for O on C (3−, spin 1/2), 3.25 eV for C on Ca (2−), 4.25 eV for O on C (2−), 2.32 eV for interstitial C (−, spin 1/2), 2.36 eV for the C vacancy (−, spin 1/2), 5.37 eV for Ca on C (2−), 5.45 eV for C on O (2−), 2.83 eV for the O vacancy (−, spin 1/2), 3.67 eV for C on O (−, spin 1/2), 3.83 eV for C on Ca (−, spin 1/2), 9.25 eV for Ca on O (2−), 4.69 eV for O on C (−, spin 1/2), 4.77 eV for O on Ca (−, spin 1/2), 4.99 eV for the C₂O₄ vacancy (−, spin 3/2), 5.64 eV for Ca on C (−, spin 1/2) and 6.52 eV for Ca on O (−, spin 3/2). Where a defect costs more at a greater charge, by these energies it never takes that charge with the Fermi level in the gap. For the C vacancy (2−) and O on C (4−) there is only a rough estimate from PBEsol, by which each would pin the Fermi level later. Around the Ca vacancy (2−), its 7 nearest O (at first 2.33 to 2.45 Å away) move about 0.05 Å outwards.", "HSE06 often falls short in a gap this wide. DD-RSH-CAM, a hybrid whose exact exchange follows the crystal's screening in r²SCAN, puts the band edges 8.5 eV apart, by our DFT code and without spin–orbit coupling. In oxides that is often 0.5 eV or more too wide. With its edges in place of HSE06's, the same defects would give an n-type limit of 1.60 eV. That can't be trusted across so large a difference, but the limits from HSE06 are probably too hopeful.", "The O vacancy (3+), the C₂O₄ vacancy (3+), the C₂O₄ vacancy (5+) and C on O (5+) are left out, since each doesn't hold that charge here, and takes electrons from the valence band or from distant atoms. The C vacancy (4−), the C vacancy (3−), the O vacancy (2−), the C₂O₄ vacancy (2−), interstitial C (4−), interstitial C (3−), interstitial O (4−), interstitial O (3−), Ca on C (4−), Ca on C (3−), Ca on O (4−), Ca on O (3−), C on Ca (4−), C on Ca (3−), C on O (3−), O on Ca (4−), O on Ca (3−) and O on C (6−) are left out, since each doesn't hold that charge here, and gives electrons to the conduction band or to distant atoms. Whether a defect holds a charge was tested only in PBEsol or r²SCAN, so a state that is left out might be held with the Fermi level between r²SCAN's band edge and HSE06's. The n-type limit lies beyond r²SCAN's own band edge, so such a state could pin the Fermi level sooner. One of the runs for each of interstitial C (2+), interstitial O (2+) and O on Ca (4−) gave no usable energy, so a cheaper form may have been missed. A hole or an electron in a wide orbital that is made of a band's own states is taken to move with that band's edge from r²SCAN to HSE06. The formation energies above include that change, which is 0.51 eV for the C₂O₄ vacancy (+, spin 1/2), 0.51 eV for the C₂O₄ vacancy (−, spin 3/2), 2.04 eV for Ca on O (2−) and 1.02 eV for C on O (2−).", "A self-trapped electron in the perfect crystal, which isn't counted here, costs nothing with the Fermi level perhaps 1.24 eV below the conduction-band bottom, so by this method it pins the Fermi level there first.", "The remaining notes are on the crystal's structure and ground state.", "The crystal's relaxation began in space group P2/m with 28 atoms in the primitive cell, and ended within 0.03 Å of the higher symmetry of space group Pmna.", "Learned potentials relaxed some other structures of this formula and put them higher, and DFT didn't calculate them, so one may still be lower."]}, "run_times": {"this_property": ["Our DFT code, r²SCAN single point (28 atoms, 24 k-points): 14 s on 4 vCPUs (AMD EPYC).", "Our DFT code, r²SCAN single point (28 atoms, 90 k-points): 12 s on 16 vCPUs (AMD EPYC).", "Our DFT code, HSE06 single point with band energies (28 atoms, 12 k-points, bands at 1 k-point): 77 s on 16 vCPUs (AMD EPYC).", "Our DFT code, r²SCAN single point with band energies (28 atoms, 54 k-points, bands at 4 k-points): 9 s on 16 vCPUs (AMD EPYC).", "Our DFT code, r²SCAN DFPT Γ-point phonons, permittivity and Born charges with their ground state (28 atoms, 24 k-points): 17 min on 16 vCPUs (AMD EPYC).", "pydefect, finite-size charge corrections, 290 runs: 2 to 3 s each on 4 vCPUs (AMD EPYC), summing to 11 min.", "Our DFT code, r²SCAN DFPT permittivity and Born charges with their ground state (28 atoms, 24 k-points): 1.9 min on 16 vCPUs (AMD EPYC).", "Our DFT code, RPA@r²SCAN dielectric matrix at one q-point with its ground state (28 atoms, 2 k-points, 1,823 empty bands, 150 eV screening cutoff): 67 s on 16 vCPUs (AMD EPYC).", "Our DFT code, DD-RSH-CAM single point (28 atoms, 12 k-points): 69 s on 16 vCPUs (AMD EPYC).", "Our DFT code, DD-RSH-CAM's screened stand-in single point with band energies (28 atoms, 12 k-points, bands at 1 k-point): 96 s on 16 vCPUs (AMD EPYC).", "Its runs, timed or not, include those on the perfect crystal, and any on an element, but not those behind its hull of competing phases."]}}